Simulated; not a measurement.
{"formula": "LaCuOSe", "space_group": "P4/nmm", "property": "each d shell's own U and V, and the gap and moments with them", "method": {"name": "linear response for U and V, starting from the crystal as relaxed in r²SCAN", "program": "dft", "settings": {"element": "Cu"}, "run_in": "PBEsol+U+V", "as_run": ["Linear response in the DFT code, in PBEsol, gives this crystal no U. Cu has a full d shell, with every orbital at least 97% filled, and a full shell barely responds to a shift of its levels, so that a U from it would mean nothing."], "in_general": "U, the repulsion within a d shell, and V, that with the ligands' p shells, come from their occupations' response to shifted levels, self-consistently in PBEsol, on the ground state's structure and magnetic order. A U belongs to its functional and orbitals, here the 2+ ions'. Gaps missed measured ones by 0.7 eV on average. A 3d oxide's valence top can be falsely O p, as in LiCoO₂. The DFT code calculates the states, their responses and each U and V. Our own scripts take means, gaps and orbitals' shares from its outputs, and the middle of any V that it gives only as a range."}, "structure": {"origin_choice": 2, "cell": {"a": 4.057, "c": 8.815}, "sites": [["La", "2c", 0.25, 0.25, 0.3596], ["Cu", "2a", 0.75, 0.25, 0], ["O", "2b", 0.75, 0.25, 0.5], ["Se", "2c", 0.25, 0.25, 0.8331]], "relaxed_in": "r²SCAN", "starting_structure": "a measured one from the Crystallography Open Database"}, "values": {"mean_U_by_linear_response_in_eV": null, "mean_V_to_the_ligands_by_linear_response_in_eV": null, "band_gap_by_PBEsol+U+V_in_eV": null, "largest_moment_of_an_atom_by_PBEsol+U+V_in_μB": null, "d_share_of_the_valence-band_top_by_PBEsol+U+V_in_%": null}, "notes_on_the_results": {"notes": ["Linear response in the DFT code, in PBEsol, gives this crystal no U. Cu has a full d shell, with every orbital at least 97% filled, and a full shell barely responds to a shift of its levels, so that a U from it would mean nothing."]}, "run_times": {"this_calculation": ["PBEsol+U+V ground state (8 atoms, 18 k-points): 4 s on 4 vCPUs (AMD EPYC)."]}}